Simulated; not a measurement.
{"formula": "LaInS3", "space_group": "P2_1/m", "property": "band gap under pressure", "method": {"name": "r²SCAN, from cells of slightly less and more volume with the shape and atoms relaxed, at 0 K", "program": "dft", "known_error": "In our tests of r²SCAN on nine mostly stiff crystals without moments, the gap's dE/d ln V was on average 1.0 eV from the measured one and its dE/dP 7 meV per GPa, though a soft crystal's error per GPa can be many times that."}, "notes": ["The remaining notes are on the crystal's structure and ground state.", "The gap in r²SCAN is typically 20 to 30% too narrow, by our tests."], "caution": "Some of these results are doubtful; see the notes after them.", "structure": {"cell": {"a": 7.648, "b": 4.003, "c": 7.898, "beta": 97.38}, "sites": [["La", "2e", 0.1285, 0.25, 0.2785], ["In", "2e", 0.6527, 0.25, 0.1601], ["S", "2e", 0.1227, 0.25, 0.8929], ["S", "2e", 0.5843, 0.25, 0.8311], ["S", "2e", 0.7988, 0.25, 0.4629]], "relaxed_in": "r²SCAN", "starting_structure": "a calculated one from the Alexandria database"}, "values": {"gap_slope_with_pressure_meV_per_GPa": -9.6, "gap_slope_with_log_volume_eV": 0.64, "least_direct_gap_slope_with_log_volume_eV": -0.13, "hydrostatic_bulk_modulus_GPa": 67.2}, "ground_state": {"method": "r²SCAN", "program": "dft", "energy_above_hull_meV_per_atom": 45, "band_gap_eV": 1.53, "magnetic_order": "none"}, "notes_on_the_results": {"notes": ["With 2% less and more volume (steps of 0.02 in ln V), and the shape and atoms relaxed, the pressure changes by +1.42 and −1.27 GPa, which is a bulk modulus of 67.2 GPa. Each 1% of volume changes a by 0.57%, b by 0.33% and c by 0.13%, and the angles too.", "The r²SCAN gap changes by −12 meV when squeezed and by +14 meV when stretched, so dE/d ln V is 0.64 eV and dE/dP is −9.6 meV per GPa.", "The least direct gap changes by +3 meV when squeezed and by −2 meV when stretched, so its dE/d ln V is −0.13 eV and its dE/dP is 1.9 meV per GPa.", "A slope of under 1 eV in the volume is within the method's error, so even its sign is unsure.", "The remaining notes are on the crystal's structure and ground state.", "Another structure of this formula, one from OQMD in space group Pnma, lies 25 meV per atom below the crystal."]}, "run_times": {"this_property": ["r²SCAN relaxation in a fixed cell, 7 runs (10 atoms, 168 k-points): from 18 s (3 steps) to 33 s (4 steps) on 16 vCPUs (Intel Xeon), summing to 2.8 min.", "r²SCAN single point with band energies, 3 runs (10 atoms): from 26 s (40 k-points, bands at 48 k-points) to 36 s (36 k-points, bands at 63 k-points) on 4 vCPUs (Intel Xeon), summing to 89 s.", "Together these used 51 vCPU-minutes."]}}